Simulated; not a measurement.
{"formula": "SrMnRuAs2", "space_group": "I-4m2", "property": "Mössbauer parameters", "of": {"nucleus": "99Ru"}, "method": {"name": "r²SCAN", "program": "dft", "known_error": "In our tests its isomer shifts missed 11 measured ones by 0.06 mm/s on average, of a range of 1.9."}, "notes": ["The parameters are for atoms at rest. Velocities are for the γ ray of 89.4 keV. The coupling is eQVzz, for the excited level's tabulated quadrupole moment Q of +231 mb (Stone, IAEA, INDC(NDS)-0833, 2021).", "The hyperfine field rests on the calculated magnetic order, leaves out its orbital and dipolar parts, which can be as large, and isn't given as a value. In our tests on two oxides, with parallel spins, it was 0.9 and 2.9 times the measured one.", "The isomer shift is against Ru metal, from the density at the nucleus by a straight line that is fitted to the measured shifts of 11 sites. Four of those are complex ions, which we calculated in salts of our own choice. We haven't compared this nucleus's calculated couplings with measured ones.", "The gradients are those of the magnetic state, whose order, uneven filling of the orbitals or slight distortion can give a site a gradient or an asymmetry that the structure's symmetry forbids.", "The remaining notes are on the crystal's structure and ground state.", "r²SCAN can give a metal moments that are too large, or that the real one lacks, and can choose the wrong order."], "caution": "The crystal's structure or ground state is in some doubt; see the notes after the results.", "structure": {"cell": {"a": 4.011, "c": 12.456}, "sites": [["Sr", "2a", 0, 0, 0], ["Mn", "2c", 0, 0.5, 0.25], ["Ru", "2d", 0, 0.5, 0.75], ["As", "4e", 0, 0, 0.3653]], "relaxed_in": "r²SCAN", "starting_structure": "a calculated one from the Open Quantum Materials Database"}, "values": {"sites": {"Ru": {"isomer_shift_mm_per_s": -0.5, "quadrupole_coupling_mm_per_s": 0.19, "Vzz_1e21_V_per_m2": 2.51, "asymmetry": 0.2, "Vzz_axis": "along c", "contact_hyperfine_field_T": null}}}, "ground_state": {"method": "r²SCAN", "program": "dft", "energy_above_hull_meV_per_atom": 104, "magnetic_order": "antiferromagnetic"}, "notes_on_the_results": {"notes": ["At Ru the calculation gives a contact hyperfine field of size 0.2 T.", "By Löwdin's projections, Ru's d orbitals hold 7.49 electrons, and dxy + dx²−y² − (dxz + dyz)/2 − dz² is −0.06, with z along the axis of Vzz. These counts move charge from anions to cations, so they compare only between sites with like neighbours, and to about 0.03 electron. A positive imbalance makes Vzz more positive, but uneven p orbitals, which aren't counted, often outweigh it.", "The remaining notes are on the crystal's structure and ground state.", "In its magnetic order, a distortion strains the crystal by up to 0.4% and shifts atoms by up to 0.02 Å, which is averaged out in the structure that is given."]}, "run_times": {"this_property": ["r²SCAN single point with electric field gradients, 2 runs (10 atoms, spin-polarised): 65 s (972 k-points) and 2.4 min (2,112 k-points) on 16 vCPUs (AMD EPYC).", "r²SCAN single point (10 atoms, 588 k-points, spin-polarised): 73 s on 16 vCPUs (AMD EPYC).", "Together these used 75 vCPU-minutes."]}}